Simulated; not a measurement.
{"formula": "Pr2Bi", "space_group": "I4/mmm", "property": "orbital make-up of the electronic states", "method": {"name": "r²SCAN+rVV10, with Löwdin's projections of the states", "program": "our DFT code", "known_error": "In our tests on 61 crystals, our DFT code and VASP agreed within 0.05 eV on a centre and 1 point on a share nine times in ten, but another choice of orbitals often changes a share by 10 to 60% of itself, and typically moves a centre by 0.1 eV, or by 0.3 for an early metal's d and 0.7 for a metal's p."}, "notes": ["Our DFT code projects the states on free atoms' orbitals, made orthogonal by Löwdin's method, and our own script averages over energy, so counts and shares are approximate.", "A shell's centre is the mean energy of the middle 80% of its filled states, over all its element's atoms, and its marks are the means around their 10% and 90% points. Its count includes its share of the bonds, so a formally empty shell has one too.", "Energies are from the Fermi level, and states are counted down to −17 eV. A shell may have gaps between its marks, so its centre is a mean and needn't be a level. Weight in a distant band can pull a mark far out, and the centre too.", "Densities of states are of both spins, and are converged to about 5%, except beside narrow peaks and in dips. Those at the Fermi level are averaged over about 0.1 eV, so beside a steep edge they take in its tail.", "The rest of the states lies in shells that aren't named, such as most elements' outer s, or in no orbital, as between the atoms. Most metals' empty p shells aren't projected on, so their neighbours' counts and shares take in part of that weight.", "The d shell of Pr is wide enough to take in part of the neighbours' states, so its weight in the filled states and at the Fermi level can be too high.", "These states are calculated without spin–orbit coupling, which would split Bi 6p.", "The remaining notes are on the crystal's structure and ground state.", "Pr is calculated as trivalent, with its 4f electrons held in the core, so their moment and levels are left out. Its PAW file is pslibrary's, regenerated with an added f projector that was set by agreement with VASP.", "The ground state's values with spin–orbit coupling are our DFT code's without it, plus the changes that VASP finds in r²SCAN, since our DFT code can't add it with our PAW files that hold 4f electrons in the core."], "caution": "The crystal's structure or ground state is in some doubt; see the notes after the results.", "values": {"filled_shells": {"Pr 5d": {"electrons_per_atom": 2.3, "centre_eV": -1.5, "lower_mark_eV": -4.7, "upper_mark_eV": -0.2}, "Bi 6s": {"electrons_per_atom": 1.6, "centre_eV": -11.04, "lower_mark_eV": -11.2, "upper_mark_eV": -10.9}, "Bi 6p": {"electrons_per_atom": 3.7, "centre_eV": -2.63, "lower_mark_eV": -3.6, "upper_mark_eV": -1.8}}, "states_at_the_fermi_level_per_eV_per_atom": 0.8, "mean_states_per_eV_per_atom_in_ranges_from_the_fermi_level": {"−1.5 to 0 eV": 0.65, "−0.3 to 0 eV": 0.85, "0 to 0.3 eV": 0.85, "0 to 1.5 eV": 0.73}, "shares_at_the_fermi_level_percent": {"Pr 5d": 90, "Bi 6p": 3, "the rest": 6}, "states_at_the_fermi_level_per_eV_per_atom_of_its_element": {"Pr 5d": 1.08, "Bi 6s": 0.007, "Bi 6p": 0.078}}, "structure": {"cell": {"a": 4.632, "c": 18.217}, "sites": [["Pr", "4c", 0, 0.5, 0], ["Pr", "4e", 0, 0, 0.18], ["Bi", "4e", 0, 0, 0.3619]], "relaxed_in": "r²SCAN+rVV10", "starting_structure": "a calculated one from the Materials Project"}, "ground_state": {"method": "r²SCAN+rVV10", "program": "our DFT code", "energy_above_hull_meV_per_atom": 0, "magnetic_order_without_4f_moments": "ferromagnetic", "kind_of_order_is_decided_in_this_method": false}, "notes_on_the_results": {"notes": ["Within 1.5 eV of the Fermi level the density of states, per eV and atom and averaged over about 0.1 eV, is highest (1.01) at −0.25 eV. Within 1.5 eV of the Fermi level it is lowest (0.30) at the lower end of that range.", "The remaining notes are on the crystal's structure and ground state.", "The magnetic order is undecided, since the lowest states are too close to rank with confidence. DFT often gives a metal weak moments, outside its 4f shells, that the real one lacks, so this one's may not be real."]}, "run_times": {"this_property": ["Our DFT code, r²SCAN+rVV10 single point with density of states, 2 runs (6 atoms, 15×15×15 k-mesh for the density of states, spin-polarised): 70 s (8×8×8 k-mesh) and 99 s (12×12×12 k-mesh) on 16 vCPUs (AMD EPYC)."]}}